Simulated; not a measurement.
{"formula": "CaYCuSe3", "space_group": "Cmcm", "property": "electronic permittivity and Born charges", "method": {"name": "HSE06 perturbation theory, with the ions held, on the structure from r²SCAN", "program": "dft", "known_error": "In our tests of HSE06 on 19 crystals without moments, the electronic permittivity was typically 2% from the measured one, and at worst 35% too low."}, "notes": ["Those differ slightly, which adds to the error of any difference between the runs, and can by itself fail a check.", "The indices and the reflectance, at normal incidence, hold well below the gap and above the vibrations, and the polarisability is by Clausius and Mossotti's relation. A single permittivity is a mean over directions, and the single index and the reflectance follow from the mean electronic permittivity. The principal indices are listed lowest first, and the birefringence is their spread.", "Tensors have x along a and y in the plane of a and b, and a Born tensor is that of the atom at its site's listed position, with a row for each direction of the field. An element's sites are numbered in the structure's order.", "The structure's stability wasn't tested in HSE06.", "The remaining notes are on the crystal's structure and ground state.", "r²SCAN puts Cu's and Ag's filled d levels too high, so such a compound's gap is typically 0.6 to 1.1 eV too narrow, and can close."], "caution": "Some of these results are doubtful; see the notes after them.", "structure": {"cell": {"a": 3.994, "b": 13.166, "c": 10.63}, "sites": [["Ca", "4c", 0, 0.2432, 0.25], ["Y", "4a", 0, 0, 0], ["Cu", "4c", 0, 0.5245, 0.25], ["Se", "4c", 0, 0.9126, 0.25], ["Se", "8f", 0, 0.3579, 0.5735]], "relaxed_in": "r²SCAN", "starting_structure": "a calculated one, made by putting other elements into a structure from the Materials Project or the Crystallography Open Database and relaxing it with the learned potential PET-OMat"}, "values": {"electronic_permittivity": 6.6, "refractive_index": 2.57, "principal_refractive_indices": [2.49, 2.604, 2.611], "birefringence": 0.121, "reflectance_below_the_gap": 0.193, "electronic_polarisability_Å3_per_formula_unit": 21.7, "electronic_permittivity_tensor": [[6.82, 0, 0], [0, 6.2, 0], [0, 0, 6.78]], "born_charges_e": [{"site": "Ca", "mean": 2.85, "tensor": [[2.78, 0, 0], [0, 3.3, 0], [0, 0, 2.48]]}, {"site": "Y", "mean": 3.68, "tensor": [[4.25, 0, 0], [0, 2.48, 0.27], [0, 0.41, 4.32]]}, {"site": "Cu", "mean": 0.47, "tensor": [[0.56, 0, 0], [0, 0.54, 0], [0, 0, 0.33]]}, {"site": "Se1", "mean": -2.36, "tensor": [[-2.15, 0, 0], [0, -2.09, 0], [0, 0, -2.85]]}, {"site": "Se2", "mean": -2.32, "tensor": [[-2.72, 0, 0], [0, -2.11, 0.35], [0, 0.49, -2.13]]}]}, "ground_state": {"method": "r²SCAN", "program": "dft", "energy_above_hull_meV_per_atom": 0, "magnetic_order": "none"}, "notes_on_the_results": {"notes": ["The field's k-mesh was a little too coarse. So HSE06's response is corrected by two thirds of the change that r²SCAN shows from that mesh to a converged one, since HSE06's electronic permittivity changed by about that share in our tests. Uncorrected, the mean electronic permittivity is 6.42.", "Where the gap without exact exchange is narrow or closed, as it is here, HSE06's electronic permittivity can be far off."]}, "run_times": {"this_property": ["HSE06 single point (12 atoms, 24 k-points): 32 s on 16 vCPUs (AMD EPYC).", "HSE06 DFPT permittivity and Born charges with their ground state (12 atoms, 24 k-points): 22 min on 16 vCPUs (AMD EPYC).", "r²SCAN DFPT permittivity and Born charges with their ground state (12 atoms, 24 k-points): 70 s on 16 vCPUs (AMD EPYC).", "r²SCAN DFPT permittivity and Born charges with their ground state (12 atoms, 81 k-points, 192-point k-mesh for the density and further k-points of its own for the field's response): 5.7 min on 4 vCPUs (Intel Xeon 6975P-C).", "Together these used 6.7 vCPU-hours."]}}